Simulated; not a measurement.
{"formula": "LaAu2Ge2", "space_group": "I4/mmm", "property": "sound speeds, the Debye temperature, and rough estimates of the thermal conductivity", "method": {"name": "Christoffel's equation for sound, starting from the crystal as relaxed in revPBE", "program": "dft", "run_in": "revPBE", "by_quantity": ["Debye temperature, longitudinal speed of sound, transverse speed of sound: revPBE, from the elastic constants"], "in_general": "The elastic constants, from strained cells in the ground state's own method, give the speeds and the Debye temperature. Cahill's model gives the conductivity of a glass, and Slack's formula a rough one for the crystal, with no scattering calculated and the anharmonicity guessed from Poisson's ratio. In our test on 51 measured crystals, with r²SCAN's elastic constants, Slack's was typically off by a factor of 2.6, either way. The ground state's own program gives the stresses. Our own scripts fit the elastic constants to them, and apply the published formulas."}, "values": {"longitudinal_sound_speed_of_a_polycrystal_in_km/s": 3.45, "shear_sound_speed_of_a_polycrystal_in_km/s": 1.71, "Debye_mean_of_the_sound_speeds_in_km/s": 1.91, "highest_sound_speed_in_any_direction_in_km/s": 3.63, "lowest_sound_speed_in_any_direction_in_km/s": 1.38, "acoustic_impedance_of_a_polycrystal_in_MRayl": 35.5, "Debye_temperature_from_the_elastic_constants_in_K": 203, "least_lattice_thermal_conductivity_at_300_K_by_Cahill's_model_in_W/(m_K)": 0.47, "lattice_thermal_conductivity_at_300_K_by_Slack's_formula_in_W/(m_K)": null}, "structure": {"cell": {"a": 4.527, "c": 10.659}, "sites": [["La", "2a", 0, 0, 0], ["Au", "4d", 0, 0.5, 0.25], ["Ge", "4e", 0, 0, 0.3823]], "relaxed_in": "revPBE", "starting_structure": "a calculated one from the Alexandria database"}, "notes_on_the_results": {"notes": ["Sound, from the elastic constants by the DFT code's revPBE: in a polycrystal 3.45 km/s lengthwise and 1.71 in shear, from a bulk modulus of 82.0 GPa, a shear modulus of 30.3 GPa and a density of 10.31 g/cm³. Its acoustic impedance is 35.5 MRayl.", "The three waves' speeds in km/s are 3.50, 1.91 and 1.38 along a; 3.46, 1.91 and 1.91 along c. Over all directions they range from 1.38 to 3.63.", "Debye temperature: 203 K, from a mean speed of 1.91 km/s, which is over the single crystal's directions and weights the slowest waves most.", "Cahill's model gives 0.47 W/(m K) at 300 K for the conductivity that its lattice would have as a glass, which is roughly the least that it could have.", "In revPBE it is a metal, whose electrons carry and scatter heat, so Slack's estimate is left out."]}, "run_times": {"this_calculation": ["revPBE relaxation in a fixed cell for the elastic constants, 4 runs (5 atoms, 15×15×15 k-mesh): from 30 s (3 steps) to 2.0 min (4 steps) on 16 vCPUs, summing to 4.9 min."]}}